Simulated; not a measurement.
{"formula": "Ba2NiPt4Sn3", "space_group": "P-4m2", "property": "band gap", "method": {"name": "HSE06, without phonons or spin–orbit coupling", "program": "dft", "known_error": "In our tests HSE06 closed several narrow gaps, of up to 0.3 eV, and an optical one of 0.75 eV. A zero can also be false where the real crystal has a lower symmetry."}, "notes": ["The remaining notes are on the crystal's structure and ground state.", "r²SCAN can give a metal moments that are too large, or that the real one lacks, and can choose the wrong order."], "caution": "The crystal's structure or ground state is in some doubt; see the notes after the results.", "values": {"band_gap_eV": 0.0}, "structure": {"cell": {"a": 4.673, "c": 10.65}, "sites": [["Ba", "2g", 0, 0.5, 0.2445], ["Ni", "1a", 0, 0, 0], ["Pt", "1c", 0.5, 0.5, 0.5], ["Pt", "1d", 0, 0, 0.5], ["Pt", "2g", 0, 0.5, 0.8804], ["Sn", "1b", 0.5, 0.5, 0], ["Sn", "2g", 0, 0.5, 0.6246]], "relaxed_in": "r²SCAN", "starting_structure": "a calculated one from the Alexandria database"}, "ground_state": {"method": "r²SCAN", "program": "dft", "energy_above_hull_meV_per_atom": 106, "band_gap_eV": 0.0, "band_gap_with_spin_orbit_eV": 0.0, "magnetic_order": "ferromagnetic", "kind_of_order_is_decided_in_this_method": false}, "notes_on_the_results": {"notes": ["Neither spin has a gap at the Fermi level in HSE06.", "HSE06's result is from a start with a U on the d or f orbitals (but none in the result), which ends 2 meV per atom below the usual start, with no atom moved.", "The remaining notes are on the crystal's structure and ground state.", "The magnetic order is undecided, since an order that lay near or below parallel spins in rougher runs has no final run on this structure.", "A distortion to a lower symmetry shifts atoms by up to 0.04 Å, which is averaged out in the structure that is given."]}, "run_times": {"this_property": ["HSE06 single point with band energies, 2 runs (10 atoms, 64 k-points, bands at 6 k-points, spin-polarised): 1.8 min each on 16 vCPUs (AMD EPYC).", "HSE06 single point (10 atoms, 64 k-points, spin-polarised): 90 s on 16 vCPUs (AMD EPYC).", "Together these used 81 vCPU-minutes."]}}